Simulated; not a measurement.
{"formula": "ZnTe2O5", "space_group": "Pbcn", "property": "band gap under pressure", "method": {"name": "r²SCAN, from cells of slightly less and more volume with the shape and atoms relaxed, at 0 K", "program": "dft", "known_error": "In our tests of r²SCAN on nine mostly stiff crystals without moments, the gap's dE/d ln V was on average 1.0 eV from the measured one and its dE/dP 7 meV per GPa, though a soft crystal's error per GPa can be many times that."}, "notes": ["The slopes leave out spin–orbit coupling, which can change them.", "The remaining notes are on the crystal's structure and ground state.", "The gap in r²SCAN is typically 20 to 30% too narrow, by our tests."], "caution": "Some of these results are doubtful; see the notes after them.", "structure": {"cell": {"a": 7.275, "b": 10.751, "c": 5.993}, "sites": [["Zn", "4c", 0, 0.0569, 0.25], ["Te", "8d", 0.1337, 0.3456, 0.0086], ["O", "4c", 0, 0.4377, 0.25], ["O", "8d", 0.1486, 0.0648, 0.5468], ["O", "8d", 0.193, 0.2073, 0.1849]], "relaxed_in": "r²SCAN", "starting_structure": "a calculated one from the Alexandria database"}, "values": {"gap_slope_with_pressure_meV_per_GPa": -12.9, "gap_slope_with_log_volume_eV": 0.91, "least_direct_gap_slope_with_log_volume_eV": 0.91, "hydrostatic_bulk_modulus_GPa": 70.8}, "ground_state": {"method": "r²SCAN", "program": "dft", "energy_above_hull_meV_per_atom": 25, "band_gap_eV": 2.72, "band_gap_with_spin_orbit_eV": 2.67, "magnetic_order": "none"}, "notes_on_the_results": {"notes": ["With 2% less and more volume (steps of 0.02 in ln V), and the shape and atoms relaxed, the pressure changes by +1.48 and −1.35 GPa, which is a bulk modulus of 70.8 GPa. Each 1% of volume changes a by 0.33%, b by 0.37% and c by 0.30%.", "The r²SCAN gap changes by −18 meV when squeezed and by +18 meV when stretched, so dE/d ln V is 0.91 eV and dE/dP is −12.9 meV per GPa.", "The gap stays direct, so the least direct gap has nearly the same slope.", "A slope of under 1 eV in the volume is within the method's error, so even its sign is unsure.", "The remaining notes are on the crystal's structure and ground state.", "Another structure of this formula, one from the Materials Project in space group Pnma, lies 8 meV per atom below the crystal."]}, "run_times": {"this_property": ["r²SCAN relaxation in a fixed cell, 8 runs (32 atoms, 80 k-points): from 27 s (3 steps) to 75 s (7 steps) on 16 vCPUs (Intel Xeon), summing to 6.0 min.", "r²SCAN single point with band energies, 3 runs (32 atoms, 24 k-points): from 11 s to 32 s (both of those: bands at 33 k-points) on 16 vCPUs (Intel Xeon), summing to 71 s.", "Together these used 1.9 vCPU-hours."]}}